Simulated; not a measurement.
{"series": "CH2CC*, on the clean faces of conductors", "what_changes": "the face", "about": "These values are gathered from the members' own records, and the series may have further members that aren't given here. A pair of members is compared in the methods that have both. The methods disagree on it if two put it in opposite orders, each by more than any stated margin, and it's otherwise too close to tell if one is within that margin. Signs are counted likewise. A percentage is null where the mean size is within the margin. Agreement between methods doesn't show that they're right.", "quantities": [{"quantity": "the energy of 3 CH4(g) → CH2CC* + 5 H2(g), in eV", "methods_and_checks": ["Plane-wave PAW DFT. rev-vdW-DF2 made the structures and vibrations, from starts that learned potentials proposed, and r²SCAN+rVV10, optB88-vdW and RPBE are single points on those structures. optB88-vdW is close kin to rev-vdW-DF2, so their agreement shows little, and RPBE has no dispersion, so it binds large fragments too weakly. A star marks what is adsorbed. Each fragment is alone in its cell on a clean face, where a film that grows is crowded and rough. Energies are electronic, with no zero-point energy unless they say so. Against 9 binding energies of H, O and small molecules on Ru, Rh and Ir, derived from measurements, the mean absolute error was 0.33 eV (29% of the mean size) in rev-vdW-DF2, 0.49 (43%) in r²SCAN+rVV10, 0.33 (29%) in optB88-vdW and 0.29 (25%) in RPBE. In rev-vdW-DF2, all of them were too strong. RPBE's error is mostly that of NH₃ and two alkanes, which it binds too weakly or not at all. In rev-vdW-DF2, 7 differences between them of over 0.2 eV (0.61 on average) were 25% off, and 100% had the right sign. So rev-vdW-DF2 missed our pass mark (0.2 eV and 25%, with differences under 50% off and 85% right in sign). Trends between faces are barely tested. No measured case had a halogen, a precursor or a large ligand, or was on Mo or a compound."], "members": [{"member": "Al₃Sc(111)", "rev-vdW-DF2": 4.12, "r²SCAN+rVV10": 4.53, "optB88-vdW": 4.03, "RPBE": 5.03}, {"member": "Al₃Ta(110)", "rev-vdW-DF2": 4.2, "r²SCAN+rVV10": 4.7, "optB88-vdW": 4.15, "RPBE": 5.09}, {"member": "Al₃Ti(110)", "rev-vdW-DF2": 3.93, "r²SCAN+rVV10": 4.43, "optB88-vdW": 3.87, "RPBE": 4.87}, {"member": "C49-TiSi₂(021)", "rev-vdW-DF2": 3.67, "r²SCAN+rVV10": 4.08, "optB88-vdW": 3.64, "RPBE": 4.68}, {"member": "Co(0001)", "rev-vdW-DF2": 3.59, "r²SCAN+rVV10": 4.16, "optB88-vdW": 3.67, "RPBE": 4.74}, {"member": "CoAl(110)", "rev-vdW-DF2": 3.62, "r²SCAN+rVV10": 3.94, "optB88-vdW": 3.65, "RPBE": 4.43}, {"member": "CoSi(100)", "rev-vdW-DF2": 4.28, "r²SCAN+rVV10": 4.55, "optB88-vdW": 4.38, "RPBE": 5.23}, {"member": "CoSi₂(110)", "rev-vdW-DF2": 4.1, "r²SCAN+rVV10": 4.38, "optB88-vdW": 4.04, "RPBE": 4.93}, {"member": "CoSi₂(111)", "rev-vdW-DF2": 4.45, "r²SCAN+rVV10": 4.68, "optB88-vdW": 4.44, "RPBE": 5.29}, {"member": "CsCl-type RuSi(110)", "rev-vdW-DF2": 4.27, "r²SCAN+rVV10": 4.75, "optB88-vdW": 4.25, "RPBE": 5.18}, {"member": "Cu(111)", "rev-vdW-DF2": 5.03, "r²SCAN+rVV10": 5.15, "optB88-vdW": 5.03, "RPBE": 6.01}, {"member": "D0₂₃-ZrAl₃(110)", "rev-vdW-DF2": 3.9, "r²SCAN+rVV10": 4.42, "optB88-vdW": 3.84, "RPBE": 4.77}, {"member": "HfN(100)", "rev-vdW-DF2": 3.85, "r²SCAN+rVV10": 3.93, "optB88-vdW": 3.6, "RPBE": 4.52}, {"member": "Ir(100)", "rev-vdW-DF2": 2.51, "r²SCAN+rVV10": 2.71, "optB88-vdW": 2.6, "RPBE": 3.55}, {"member": "Ir(211)", "rev-vdW-DF2": 2.34, "r²SCAN+rVV10": 2.52, "optB88-vdW": 2.5, "RPBE": 3.41}, {"member": "IrAl(110)", "rev-vdW-DF2": 4.0, "r²SCAN+rVV10": 4.23, "optB88-vdW": 4.09, "RPBE": 4.95}, {"member": "IrSi(011)", "rev-vdW-DF2": 4.46, "r²SCAN+rVV10": 4.77, "optB88-vdW": 4.52, "RPBE": 5.17}, {"member": "MnP-type RhSi(011)", "rev-vdW-DF2": 4.68, "r²SCAN+rVV10": 5.06, "optB88-vdW": 4.73, "RPBE": 5.65}, {"member": "Mo(110)", "rev-vdW-DF2": 2.33, "r²SCAN+rVV10": 2.62, "optB88-vdW": 2.4, "RPBE": 3.28}, {"member": "Mo(111)", "rev-vdW-DF2": 2.07, "r²SCAN+rVV10": 2.35, "optB88-vdW": 2.2, "RPBE": 3.13}, {"member": "Mo(321)", "rev-vdW-DF2": 2.09, "r²SCAN+rVV10": 2.33, "optB88-vdW": 2.17, "RPBE": 3.1}, {"member": "Mo₅Si₃(110)", "rev-vdW-DF2": 3.91, "r²SCAN+rVV10": 4.37, "optB88-vdW": 3.92, "RPBE": 4.94}, {"member": "NbSi₂(10-12)", "rev-vdW-DF2": 3.25, "r²SCAN+rVV10": 3.68, "optB88-vdW": 3.29, "RPBE": 4.4}, {"member": "Ni(111)", "rev-vdW-DF2": 3.65, "r²SCAN+rVV10": 4.03, "optB88-vdW": 3.72, "RPBE": 4.74}, {"member": "NiAl(100)", "rev-vdW-DF2": 3.12, "r²SCAN+rVV10": 3.48, "optB88-vdW": 3.01, "RPBE": 4.06}, {"member": "NiAl(110)", "rev-vdW-DF2": 4.37, "r²SCAN+rVV10": 4.67, "optB88-vdW": 4.35, "RPBE": 5.36}, {"member": "NiSi(111)", "rev-vdW-DF2": 3.76, "r²SCAN+rVV10": 3.98, "optB88-vdW": 3.76, "RPBE": 4.79}, {"member": "NiSi₂(111)", "rev-vdW-DF2": 4.63, "r²SCAN+rVV10": 4.99, "optB88-vdW": 4.5, "RPBE": 5.37}, {"member": "Ni₂Al₃(10-11)", "rev-vdW-DF2": 3.45, "r²SCAN+rVV10": 3.78, "optB88-vdW": 3.32, "RPBE": 4.31}, {"member": "PtSi(011)", "rev-vdW-DF2": 4.12, "r²SCAN+rVV10": 4.33, "optB88-vdW": 4.04, "RPBE": 4.77}, {"member": "Rh(211)", "rev-vdW-DF2": 2.5, "r²SCAN+rVV10": 2.72, "optB88-vdW": 2.62, "RPBE": 3.59}, {"member": "RhAl(110)", "rev-vdW-DF2": 4.42, "r²SCAN+rVV10": 4.76, "optB88-vdW": 4.47, "RPBE": 5.38}, {"member": "Ru(0001)", "rev-vdW-DF2": 2.99, "r²SCAN+rVV10": 3.26, "optB88-vdW": 3.1, "RPBE": 4.05}, {"member": "Ru(10-11)", "rev-vdW-DF2": 2.42, "r²SCAN+rVV10": 2.65, "optB88-vdW": 2.54, "RPBE": 3.5}, {"member": "Ru(10-15)", "rev-vdW-DF2": 2.1, "r²SCAN+rVV10": 2.36, "optB88-vdW": 2.22, "RPBE": 3.19}, {"member": "RuAl(100)", "rev-vdW-DF2": 4.22, "r²SCAN+rVV10": 4.9, "optB88-vdW": 4.11, "RPBE": 5.03}, {"member": "RuAl(110)", "rev-vdW-DF2": 3.47, "r²SCAN+rVV10": 3.77, "optB88-vdW": 3.54, "RPBE": 4.43}, {"member": "ScSi(010)", "rev-vdW-DF2": 3.66, "r²SCAN+rVV10": 4.09, "optB88-vdW": 3.53, "RPBE": 4.49}, {"member": "TaSi₂(10-12)", "rev-vdW-DF2": 3.42, "r²SCAN+rVV10": 3.84, "optB88-vdW": 3.46, "RPBE": 4.59}, {"member": "Ti₅Si₃(0001)", "note": "It has no spin in r²SCAN+rVV10, which would make the slab a stronger magnet. Its energy includes rev-vdW-DF2's change with spin less the clean slab's, of 0.00 eV. It had the program's warning on its electronic state: unconfirmed state.", "rev-vdW-DF2": 2.48, "r²SCAN+rVV10": 2.87, "optB88-vdW": 2.52, "RPBE": 3.62}, {"member": "W(110)", "rev-vdW-DF2": 1.98, "r²SCAN+rVV10": 2.12, "optB88-vdW": 2.09, "RPBE": 2.91}, {"member": "β-Mo₂N(001)", "note": "It had the program's warning on its electronic state: density in vacuum.", "rev-vdW-DF2": 2.46, "r²SCAN+rVV10": 2.8, "optB88-vdW": 2.52, "RPBE": 3.56}, {"member": "δ-Ni₂Si(100)", "rev-vdW-DF2": 4.29, "r²SCAN+rVV10": 4.61, "optB88-vdW": 4.33, "RPBE": 5.26}, {"member": "ε-TaN(10-11)", "rev-vdW-DF2": 2.44, "r²SCAN+rVV10": 2.75, "optB88-vdW": 2.35, "RPBE": 3.39}, {"member": "η₂-CuAl(001)", "rev-vdW-DF2": 4.14, "r²SCAN+rVV10": 4.65, "optB88-vdW": 4.0, "RPBE": 5.06}, {"member": "θ-CuAl₂(001)", "note": "It moves an atom of the slab by 0.77 Å, so it doesn't simply lie on the face as that was cut.", "rev-vdW-DF2": 3.78, "r²SCAN+rVV10": 4.27, "optB88-vdW": 3.56, "RPBE": 4.55}, {"member": "θ-CuAl₂(101)", "rev-vdW-DF2": 4.25, "r²SCAN+rVV10": 4.73, "optB88-vdW": 4.17, "RPBE": 5.26}], "agreement": {"margin": 0.05, "all methods but RPBE": {"on_each_member's_sign": {"agree": 47, "disagree": 0}, "on_each_pair's_order": {"agree": 953, "disagree": 53, "too_close_to_tell": 75}}, "all methods": {"on_each_member's_sign": {"agree": 47, "disagree": 0}, "on_each_pair's_order": {"agree": 932, "disagree": 68, "too_close_to_tell": 81}}, "r²SCAN+rVV10 against rev-vdW-DF2": {"on_each_member's_sign": {"agree": 47, "disagree": 0}, "on_each_pair's_order": {"agree": 977, "disagree": 28, "too_close_to_tell": 76}, "mean_difference": 0.34, "mean_absolute_difference_as_percent_of_the_mean_size": 9.6, "mean_absolute_difference_in_changes_between_members_as_percent_of_their_mean_size": 15.0}, "optB88-vdW against rev-vdW-DF2": {"on_each_member's_sign": {"agree": 47, "disagree": 0}, "on_each_pair's_order": {"agree": 997, "disagree": 12, "too_close_to_tell": 72}, "mean_difference": 0.00149, "mean_absolute_difference_as_percent_of_the_mean_size": 2.3, "mean_absolute_difference_in_changes_between_members_as_percent_of_their_mean_size": 11.6}, "RPBE against rev-vdW-DF2": {"on_each_member's_sign": {"agree": 47, "disagree": 0}, "on_each_pair's_order": {"agree": 980, "disagree": 21, "too_close_to_tell": 80}, "mean_difference": 0.954, "mean_absolute_difference_as_percent_of_the_mean_size": 26.9, "mean_absolute_difference_in_changes_between_members_as_percent_of_their_mean_size": 15.2}}}]}